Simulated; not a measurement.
{"material": "amorphous Hf₇₉Y₂₁ oxide", "family": "amorphous high-κ oxides", "design": {"base": "Hf", "second": "Y", "second_percent": 21, "third": null, "third_percent": 0, "fourth": null, "fourth_percent": 0, "nitrogen": 0}, "nominal_atomic_percent": {"Hf": 27.29, "O": 65.46, "Y": 7.25}, "method": "One cell of this glass, which learned potentials quenched from the melt and DFT then relaxed. One cell's values scatter about the glass's. Springs kept the hot anions from pairing. So fast a quench leaves more disorder than a real glass has, and the composition may really crystallise or unmix. VASP then calculated the cells in r²SCAN+rVV10 at one k-point, without spin. A cell counts as relaxed if no force is over 0.15 eV/Å. A learned potential proposes how the ions follow a strain or a field, and directions in which it slides are pinned. That can leave one cell's modulus a fifth too high. The moduli are Voigt's averages, an upper bound. Neighbours are counted within 1.32 times the cation's usual distance to its three nearest anions, and their means are over the cations. The mean bond length averages each kind of bond's median. The formation energy is from the elements' crystals and molecules, whose runs had their own cutoff and k-meshes, with no correction. The electrons' responses are plain r²SCAN's. The spectrum is of independent electrons on a finer mesh, with the empty bands raised by HSE06's shift. Tauc's line is fitted where α is 30,000 to 200,000 per cm, and no gap is given where it ends well below the cells' lowest transitions. The index is at 633 nm, from ε∞ in a finite field, with that spectrum's dispersion.", "check_against_measurements": {"summary": "Against measurements on dense films and bulk glasses of oxides and oxynitrides, this method's mean error, and its root-mean-square error in a change, were: density 1% low and 5% (45 cases); Young's modulus 18% low and 21% (29 cases); index 1% high and 3% (34 cases); dielectric constant κ 3% low and 37% (76 cases); Tauc gap 13% low and 23% (31 cases, and 1 with no value). Over amorphous materials of all sorts, they were 1% high and 2% for 50 bond lengths, and 1% high and 13% for 53 coordination numbers. No formation energy or thermal conductivity was compared.", "properties": {"density": {"bar": "met", "least_change_taken_as_resolved": "12%"}, "Young's modulus": {"bar": "missed, with an error in a change of 21% (23% among films), against a bar of 11% and 64% for predicting no change", "least_change_taken_as_resolved": "26%"}, "refractive index": {"bar": "missed, with an error in a change of 4.1% among films, against a bar of 3.5% and 19% for predicting no change", "least_change_taken_as_resolved": "7%"}, "dielectric constant κ": {"bar": "missed, with an error in a change of 37% (45% among films), against a bar of 15% and 90% for predicting no change", "least_change_taken_as_resolved": "57%"}, "Tauc gap": {"bar": "missed, with an error in a change of 23%, against a bar of 9% and 39% for predicting no change", "least_change_taken_as_resolved": "26%"}, "mean bond length": {"bar": "missed, with an error in a change of 2.7% among films, against a bar of 2% and 22% for predicting no change", "least_change_taken_as_resolved": "4%"}, "mean coordination number": {"bar": "missed, with an error in a change of 13% (15% among films), against a bar of 10% and 69% for predicting no change", "least_change_taken_as_resolved": "17%"}}}, "atoms_in_the_cell": {"Hf": 28, "O": 68, "Y": 8}, "density_g_per_cm3": 8.484, "youngs_modulus_gpa": 130.36, "mean_coordination": 6.417, "mean_bond_length_angstrom": 2.145, "formation_energy_ev_per_atom": -3.776, "bulk_modulus_gpa": 123.039, "shear_modulus_gpa": 49.251, "failures": [], "structure_from_the_learned_potential": {"cubic_cell_side_angstrom": 11.051, "positions_angstrom": {"Hf": [[10.493, 5.249, 3.97], [9.788, 9.7, 7.926], [2.709, 7.419, 3.558], [8.096, 7.448, 2.995], [6.146, 5.484, 8.805], [5.127, 9.569, 1.757], [4.699, 1.811, 3.033], [3.063, 4.225, 8.51], [2.57, 4.551, 1.029], [6.127, 3.16, 10.94], [8.085, 2.62, 2.947], [8.56, 3.189, 6.784], [9.149, 4.771, 0.541], [6.402, 0.555, 8.446], [7.056, 0.738, 5.08], [5.873, 6.087, 1.338], [0.114, 6.817, 8.902], [1.9, 10.813, 2.667], [2.124, 2.785, 4.918], [3.827, 9.907, 8.951], [0.189, 2.457, 1.696], [8.474, 6.382, 6.496], [3.07, 7.074, 6.849], [10.432, 0.772, 4.645], [8.343, 10.518, 2.044], [3.143, 1.265, 11.014], [9.238, 1.313, 9.866], [6.476, 8.564, 6.913]], "O": [[4.44, 5.54, 7.468], [8.513, 10.685, 4.284], [5.43, 0.185, 4.044], [2.661, 5.249, 10.265], [7.226, 1.81, 9.908], [2.36, 6.416, 1.75], [1.375, 9.144, 1.659], [7.162, 7.172, 8.297], [2.449, 2.616, 1.475], [6.6, 5.904, 3.229], [2.104, 8.221, 5.459], [1.1, 7.818, 10.46], [0.516, 10.238, 3.995], [10.431, 10.58, 6.269], [0.202, 8.292, 7.5], [9.613, 2.546, 8.258], [6.828, 8.991, 2.963], [0.667, 7.01, 3.633], [2.714, 3.045, 6.9], [7.36, 3.836, 1.472], [6.416, 2.711, 4.184], [8.572, 8.578, 6.697], [4.999, 3.812, 9.362], [9.688, 8.559, 9.649], [3.187, 8.025, 8.666], [6.996, 1.845, 6.941], [0.866, 1.723, 3.447], [7.023, 1.077, 2.279], [3.764, 0.145, 1.753], [4.243, 9.342, 10.962], [6.825, 9.915, 0.652], [7.474, 4.708, 10.18], [4.67, 0.781, 9.47], [7.181, 4.7, 7.065], [6.184, 10.578, 6.456], [0.591, 1.823, 5.959], [9.756, 2.803, 0.162], [8.782, 2.083, 5.04], [9.84, 3.637, 2.857], [9.393, 10.95, 0.29], [3.043, 10.874, 7.291], [3.944, 3.437, 4.024], [9.612, 1.163, 2.575], [3.706, 6.284, 4.846], [4.677, 4.551, 1.062], [9.731, 5.907, 7.905], [9.33, 7.037, 4.672], [9.519, 5.981, 2.247], [10.805, 0.191, 9.017], [4.904, 2.033, 0.909], [1.101, 0.684, 0.943], [6.637, 6.941, 5.689], [2.26, 10.818, 9.876], [9.301, 4.668, 5.52], [5.915, 9.54, 8.745], [1.736, 5.796, 7.864], [1.154, 4.398, 4.384], [10.224, 6.016, 10.593], [2.348, 2.561, 9.596], [0.544, 4.431, 1.234], [5.454, 6.655, 10.345], [8.217, 10.802, 8.72], [3.435, 9.308, 3.405], [4.542, 8.475, 6.501], [4.629, 7.558, 1.846], [9.449, 8.733, 2.12], [3.07, 0.982, 4.192], [7.64, 6.964, 0.921]], "Y": [[10.976, 8.571, 5.237], [5.493, 5.035, 4.976], [0.359, 9.955, 10.815], [3.892, 10.263, 5.379], [0.15, 7.215, 1.384], [7.504, 8.434, 10.241], [1.472, 1.223, 7.908], [3.266, 7.413, 10.843]]}}, "structure_relaxed_by_dft": {"cubic_cell_side_angstrom": 10.998, "positions_angstrom": {"Hf": [[10.453, 5.227, 3.958], [9.769, 9.65, 7.897], [2.712, 7.402, 3.511], [8.045, 7.398, 3.015], [6.099, 5.477, 8.753], [5.093, 9.525, 1.766], [4.68, 1.801, 3.001], [3.047, 4.196, 8.451], [2.538, 4.511, 0.994], [6.096, 3.152, 10.865], [8.036, 2.643, 2.954], [8.53, 3.181, 6.762], [9.103, 4.751, 0.551], [6.366, 0.56, 8.4], [7.017, 0.741, 5.041], [5.861, 6.039, 1.328], [0.132, 6.763, 8.859], [1.902, 10.77, 2.657], [2.126, 2.772, 4.891], [3.806, 9.824, 8.87], [0.176, 2.431, 1.68], [8.436, 6.353, 6.474], [3.03, 7.042, 6.797], [10.386, 0.783, 4.63], [8.311, 10.46, 2.053], [3.138, 1.229, 10.935], [9.191, 1.29, 9.824], [6.466, 8.545, 6.874]], "O": [[4.419, 5.527, 7.407], [8.49, 10.61, 4.298], [5.384, 0.177, 4.031], [2.609, 5.241, 10.182], [7.191, 1.788, 9.862], [2.348, 6.35, 1.748], [1.44, 9.055, 1.664], [7.145, 7.144, 8.241], [2.434, 2.582, 1.454], [6.578, 5.864, 3.221], [2.123, 8.244, 5.405], [1.082, 7.77, 10.421], [0.48, 10.194, 3.935], [10.455, 10.559, 6.267], [0.23, 8.231, 7.453], [9.591, 2.52, 8.228], [6.794, 8.955, 2.961], [0.674, 6.975, 3.625], [2.742, 3.004, 6.848], [7.302, 3.841, 1.463], [6.37, 2.736, 4.187], [8.558, 8.547, 6.648], [4.968, 3.792, 9.289], [9.655, 8.495, 9.593], [3.121, 7.956, 8.643], [6.966, 1.851, 6.906], [0.858, 1.725, 3.431], [6.966, 1.069, 2.357], [3.753, 0.161, 1.738], [4.24, 9.309, 10.908], [6.8, 9.891, 0.662], [7.426, 4.696, 10.119], [4.634, 0.785, 9.415], [7.135, 4.682, 7.028], [6.14, 10.542, 6.428], [0.553, 1.878, 5.931], [9.685, 2.775, 0.169], [8.735, 2.079, 5.014], [9.801, 3.618, 2.856], [9.341, 10.878, 0.296], [3.006, 10.824, 7.254], [3.911, 3.436, 3.965], [9.547, 1.166, 2.565], [3.692, 6.275, 4.819], [4.632, 4.537, 1.0], [9.697, 5.835, 7.865], [9.301, 7.001, 4.657], [9.465, 5.949, 2.251], [10.762, 0.173, 9.001], [4.898, 2.022, 0.897], [1.081, 0.657, 0.948], [6.614, 6.94, 5.633], [2.249, 10.73, 9.825], [9.239, 4.639, 5.478], [5.897, 9.499, 8.717], [1.712, 5.736, 7.767], [1.169, 4.393, 4.361], [10.173, 5.982, 10.536], [2.318, 2.548, 9.549], [0.508, 4.409, 1.22], [5.437, 6.656, 10.296], [8.186, 10.741, 8.657], [3.459, 9.282, 3.374], [4.509, 8.452, 6.559], [4.603, 7.505, 1.862], [9.412, 8.689, 2.132], [3.041, 0.972, 4.173], [7.619, 6.93, 0.927]], "Y": [[10.92, 8.548, 5.201], [5.463, 4.994, 4.986], [0.36, 9.887, 10.779], [3.859, 10.199, 5.363], [0.144, 7.17, 1.388], [7.469, 8.407, 10.207], [1.426, 1.215, 7.857], [3.244, 7.385, 10.82]]}}, "run_times": ["melt and quench on the learned potential PET-MAD-S 1.6 (with VASP's single points, to correct its pressure), 6 runs (96 to 104 atoms): 4,569 to 9,060 s each on 4 vCPUs (Intel Xeon).", "r²SCAN+rVV10 relaxation in VASP, 6 runs (96 to 104 atoms): 366 to 579 s each on 16 vCPUs (AMD EPYC, Intel Xeon).", "r²SCAN response to a field in VASP, 4 runs (96 to 101 atoms): 817 to 2,131 s each on 16 vCPUs (AMD EPYC, Intel Xeon).", "r²SCAN+rVV10 force constants in VASP, 4 runs (96 to 101 atoms): 874 to 1,037 s each on 16 vCPUs (AMD EPYC).", "r²SCAN+rVV10 elastic constants in VASP, 6 runs (96 to 104 atoms): 970 to 1,853 s each on 16 vCPUs (AMD EPYC, Intel Xeon).", "HSE06 levels in VASP, 4 runs (96 to 101 atoms): 330 to 650 s each on 16 vCPUs (AMD EPYC, Intel Xeon).", "r²SCAN optical spectrum in VASP, 4 runs (96 to 101 atoms): 441 to 854 s each on 16 vCPUs (AMD EPYC, Intel Xeon)."]}